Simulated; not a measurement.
{"formula": "Pb2OBrF", "space_group": "Cmme", "property": "refractive index and optical absorption", "method": {"name": "r²SCAN by independent particles, moved to HSE06's gap, without excitons, local fields, phonons or spin–orbit coupling", "program": "dft", "known_error": "In our tests on 54 crystals with direct gaps over 1.2 eV, it missed the refractive index measured below the gap by 3% on average, while Abbe numbers were about a quarter too high, and absorption near the edge was often only half the measured."}, "notes": ["If p, d or f levels of Pb form a band edge, spin–orbit coupling mixes them, which can shrink the spread between polarisations.", "The onsets share the error of HSE06's gap. In our tests on ten halides of Tl or Pb, HSE06 without spin–orbit coupling missed the measured gap by 0.3 eV on average, either way.", "In our tests on five halides of Tl or Pb, HSE06's gap with the coupling was 0.4 to 1.0 eV narrower than the measured one.", "The remaining notes are on the crystal's structure and ground state.", "The gap in r²SCAN is typically 20 to 30% too narrow, by our tests.", "With spin–orbit coupling a gap in r²SCAN is usually too narrow, so it needn't be nearer the real one than the gap without."], "caution": "Some of these results are doubtful; see the notes after them.", "structure": {"cell": {"a": 5.829, "b": 12.969, "c": 5.844}, "sites": [["Pb", "8m", 0, 0.0985, 0.2203], ["O", "4a", 0.25, 0, 0], ["Br", "4g", 0, 0.25, 0.7695], ["F", "4b", 0.25, 0, 0.5]], "relaxed_in": "r²SCAN", "starting_structure": "a calculated one from the Materials Project"}, "values": {"refractive_index_at_long_wavelengths": 2.18, "electronic_permittivity": 4.76, "refractive_index_at_589_nm": 2.27, "refractive_index_at_589_nm_by_polarisation": {"along a": 2.3, "along b": 2.25, "along c": 2.26}, "birefringence_at_long_wavelengths": 0.042, "birefringence_at_589_nm": 0.047, "abbe_number": 19, "onset_of_direct_absorption_at_1_per_μm_eV": 3.67, "onset_above_band_gap_eV": 0.46, "onset_of_direct_absorption_at_10_per_μm_eV": 4.47, "direct_absorption_at_589_nm_per_μm": 0, "efficiency_of_an_ideal_solar_cell_0.5_μm_thick_by_direct_absorption_percent": 0.6}, "ground_state": {"method": "r²SCAN", "program": "dft", "energy_above_hull_meV_per_atom": 0, "magnetic_order": "none"}, "notes_on_the_results": {"notes": ["Every transition is moved up by 0.49 eV, which makes the least direct gap 3.56 eV, as in HSE06. The band gap in HSE06 is 3.21 eV, and without phonons nothing is absorbed between the two.", "The transition across r²SCAN's least direct gap, at Γ, is allowed: its Kane energy 2|p|²/m is 1.46 eV, as a mean over polarisations (0.00 along a, 4.4 along b and 0.00 along c).", "Some polarisation reaches 1 per μm at 3.58 eV, and at 4.20 eV all of them do, a spread of 0.63 eV. By axis, it is first reached at 4.15 eV along a, 3.58 eV along b and 4.20 eV along c.", "Up to 11 eV, the mean ε₂, smoothed by 0.1 eV, has peaks of 8.2 at 5.8 eV and 7.2 at 7.5 eV.", "Spin–orbit coupling, which is left out, narrows the least direct gap by 0.18 eV, and may move the onsets by as much."]}, "run_times": {"this_property": ["HSE06 single point with band energies (10 atoms, 48 k-points, bands at 1 k-point): 10 s on 16 vCPUs (AMD EPYC).", "r²SCAN single point with independent-particle optics (10 atoms, 96 k-points, 48-point k-mesh for the optics, 90 bands, k·p interpolation between the k-points): 29 s on 4 vCPUs (AMD EPYC).", "r²SCAN single point with independent-particle optics (10 atoms, 96 k-points, 1 k-point for the optics, 20 empty bands): 10 s on 4 vCPUs (AMD EPYC).", "Together these used 5.3 vCPU-minutes."]}}